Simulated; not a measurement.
{"formula": "RbVOF3", "space_group": "Pbam", "property": "Bader charges", "method": {"name": "r²SCAN+U (U = 1 eV on V), with Bader's analysis of the density", "program": "our DFT code", "known_error": "In our tests on over 100 crystals, our DFT code's and VASP's mean charges of an element differed by 0.01 e in the median, and by about 0.3 e at most, in perchlorates, where our DFT code's match a calculation with all the electrons."}, "notes": ["A Bader charge is not an oxidation state: in a salt it's usually smaller, and in an alloy it also counts how the atoms share the space.", "Our own script averages the atoms' charges, and gives any maximum of the density on a bond between two like atoms of a non-metal or metalloid to those atoms.", "The remaining notes are on the crystal's structure and ground state.", "In our tests on five chlorides and bromides, the gap in r²SCAN with a U was up to 1.5 eV too narrow. We have tested no fluoride, whose gap may be several eV too narrow.", "r²SCAN+U can choose the wrong magnetic order, or give one to a crystal that really has none.", "A U can give moments to a compound with one d electron that really has none, as it does the metal SrVO₃, and VO₂, whose ions really pair."], "structure": {"cell": {"a": 8.601, "b": 11.533, "c": 3.88}, "sites": [["Rb", "4g", 0.0101, 0.2191, 0], ["V", "4h", 0.1928, 0.4827, 0.5], ["O", "4h", 0.1564, 0.0637, 0.5], ["F", "4g", 0.1656, 0.4658, 0], ["F", "4h", 0.0322, 0.6035, 0.5], ["F", "4h", 0.234, 0.8291, 0.5]], "relaxed_in": "r²SCAN+U (U = 1 eV on V)", "starting_structure": "a measured one from the Crystallography Open Database"}, "values": {"mean_charges_e": {"Rb": 0.92, "V": 2.24, "O": -0.88, "F": -0.76}, "mean_basin_volumes_Å3": {"Rb": 26.1, "V": 7.2, "O": 18.6, "F": 14.4}}, "ground_state": {"method": "r²SCAN+U", "program": "our DFT code", "energy_above_hull_meV_per_atom": 2, "magnetic_order": "antiferromagnetic"}, "run_times": {"this_property": ["Our DFT code, r²SCAN+U single point with Bader charges (48 atoms, 75 k-points, spin-polarised): 1.8 min on 16 vCPUs (AMD EPYC)."]}}